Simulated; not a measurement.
{"formula": "Cd2PtBr8", "space_group": "C2/m", "property": "Bader charges", "method": {"name": "r²SCAN+rVV10, with Bader's analysis of the density", "program": "our DFT code", "known_error": "In our tests on over 100 crystals, our DFT code's and VASP's mean charges of an element differed by 0.01 e in the median, and by about 0.3 e at most, in perchlorates, where our DFT code's match a calculation with all the electrons."}, "notes": ["Sites are numbered by element in the order of the structure's list, and are given only where an element's atoms differ by 0.05 e or more.", "A Bader charge is not an oxidation state: in a salt it's usually smaller, and in an alloy it also counts how the atoms share the space.", "Our own script averages the atoms' charges, and gives any maximum of the density on a bond between two like atoms of a non-metal or metalloid to those atoms.", "The values leave out spin–orbit coupling.", "The remaining notes are on the crystal's structure and ground state.", "In our tests on compounds of Rh, Ir, Pd, Pt or Au with oxygen or a halogen, the gap in r²SCAN+rVV10 was typically 30 to 50% narrower than HSE06's, which may itself be too wide.", "With spin–orbit coupling a gap in r²SCAN+rVV10 is usually too narrow, so it needn't be nearer the real one than the gap without."], "structure": {"cell": {"a": 13.954, "b": 7.064, "c": 6.764, "beta": 93.12}, "sites": [["Cd", "4i", 0.1537, 0, 0.4866], ["Pt", "2a", 0, 0, 0], ["Br", "4i", 0.1646, 0, 0.8762], ["Br", "4i", 0.3272, 0, 0.3889], ["Br", "8j", 0.054, 0.2454, 0.2449]], "relaxed_in": "r²SCAN+rVV10", "starting_structure": "a calculated one from the Alexandria database"}, "values": {"mean_charges_e": {"Cd": 1.04, "Pt": 0.64, "Br": -0.34}, "charges_of_unlike_sites_e": {"Br1": -0.26, "Br2": -0.53, "Br3": -0.28}, "mean_basin_volumes_Å3": {"Cd": 19.3, "Pt": 16.2, "Br": 34.2}}, "ground_state": {"method": "r²SCAN+rVV10", "program": "our DFT code", "energy_above_hull_meV_per_atom": 65, "magnetic_order": "none"}, "run_times": {"this_property": ["Our DFT code, r²SCAN+rVV10 single point with Bader charges (11 atoms, 135 k-points): 14 s on 16 vCPUs (Intel Xeon)."]}}